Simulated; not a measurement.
{"formula": "SrIn3Bi3", "space_group": "P2_1/m", "property": "electric field gradients and quadrupole couplings", "method": {"name": "r²SCAN+rVV10", "program": "dft", "known_error": "In our tests on 74 crystals, 83 quadrupole couplings of various elements lay typically 10% from the measured ones, and within 25% four times in five, though small ones can be far off."}, "notes": ["The gradients are for atoms at rest. Vzz is the tensor's principal value of largest size. A coupling is the size of eQVzz/h, for the isotope's tabulated quadrupole moment Q (Stone, IAEA, INDC(NDS)-0833, 2021, and for Bi arXiv:2503.19488). A site's number counts its element's sites in the structure's order. The gradients are calculated with harder PAW data than usual, which can change the gradients at elements other than Bi by about a tenth.", "Spin–orbit coupling is left out, which can move the gradients at and beside In and Bi. In our tests it moved some heavy elements' by next to nothing, and Bi's in Bi₂Se₃ by over half."], "caution": "Some of these results are doubtful; see the notes after them.", "structure": {"cell": {"a": 9.371, "b": 5.767, "c": 9.338, "beta": 119.89}, "sites": [["Sr", "2e", 0.1245, 0.25, 0.2701], ["In", "2e", 0.2284, 0.25, 0.9524], ["In", "2e", 0.3972, 0.25, 0.7066], ["In", "2e", 0.6061, 0.25, 0.1143], ["Bi", "2e", 0.0027, 0.25, 0.5769], ["Bi", "2e", 0.6329, 0.25, 0.4767], ["Bi", "2e", 0.7708, 0.25, 0.8884]], "relaxed_in": "r²SCAN+rVV10", "starting_structure": "a calculated one from the Alexandria database"}, "values": {"sites": {"Sr": {"Vzz_1e21_V_per_m2": -1.8, "asymmetry": 0.84, "isotope": "87Sr", "quadrupole_coupling_size_MHz": 13.3, "highest_NQR_line_MHz": 2.08}, "In1": {"Vzz_1e21_V_per_m2": -3.86, "asymmetry": 0.88, "isotope": "115In", "quadrupole_coupling_size_MHz": 72.0, "highest_NQR_line_MHz": 11.2}, "In2": {"Vzz_1e21_V_per_m2": -6.11, "asymmetry": 0.06, "isotope": "115In", "quadrupole_coupling_size_MHz": 114, "highest_NQR_line_MHz": 19.0}, "In3": {"Vzz_1e21_V_per_m2": -2.26, "asymmetry": 0.1, "isotope": "115In", "quadrupole_coupling_size_MHz": 42.2, "highest_NQR_line_MHz": 7.03}, "Bi1": {"Vzz_1e21_V_per_m2": -37.5, "asymmetry": 0.38, "Vzz_axis": "along c", "isotope": "209Bi", "quadrupole_coupling_size_MHz": 383, "highest_NQR_line_MHz": 63.0}, "Bi2": {"Vzz_1e21_V_per_m2": -32.9, "asymmetry": 0.87, "Vzz_axis": "along b", "isotope": "209Bi", "quadrupole_coupling_size_MHz": 336, "highest_NQR_line_MHz": 52.4}, "Bi3": {"Vzz_1e21_V_per_m2": -24.8, "asymmetry": 0.88, "Vzz_axis": "towards a neighbouring In", "isotope": "209Bi", "quadrupole_coupling_size_MHz": 253, "highest_NQR_line_MHz": 39.4}}}, "ground_state": {"method": "r²SCAN+rVV10", "program": "dft", "energy_above_hull_meV_per_atom": 103, "magnetic_order": "none"}, "notes_on_the_results": {"notes": ["By Löwdin's projections, Bi1's p orbital along the axis of Vzz holds 1.19 electrons, and the two across it 1.00 each on average; Bi2's p orbital along the axis of Vzz holds 1.14 electrons, and the two across it 1.00 each on average; Bi3's p orbital along the axis of Vzz holds 1.17 electrons, and the two across it 1.09 each on average. These counts move charge from anions to cations, so they compare only between sites with like neighbours, and to about 0.03 electron. In our tests an imbalance of under 0.2 electron followed the gradient poorly.", "At Sr, In1, In2 and In3, a coarser mesh of k-points may change the gradient by up to a quarter, or by 0.04 × 10²¹ V/m² where it is small.", "Where the asymmetry is near 1, Vzz's sign and axis say little."]}, "run_times": {"this_property": ["r²SCAN+rVV10 single point with electric field gradients, 2 runs (14 atoms, 800 eV cutoff): 29 s (210 k-points) and 62 s (448 k-points) on 16 vCPUs (AMD EPYC).", "r²SCAN+rVV10 single point (14 atoms, 210 k-points): 23 s on 16 vCPUs (AMD EPYC).", "Together these used 30 vCPU-minutes."]}}